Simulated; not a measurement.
{"property": "adsorption energy beyond DFT", "adsorbate": "MeOH", "adsorbate_name": "methanol", "adsorbate_formula": "CH4O", "surface": "bare cubic TaN(100), distorted", "series": ["Adsorption of water and the alcohols, ROH, on bare cubic TaN(100), distorted, changing the group R", "Adsorption of MeOH on the bare (100) faces of cubic nitrides and carbides, changing the compound"], "definition": "The energy of the slab with one adsorbate, less those of the relaxed clean slab and the free adsorbate, so that a negative one means binding. It has no zero-point, thermal or spin–orbit term.", "slab": "The slab was cut from the bulk crystal, with 3 atomic layers. The lowest is held at the bulk's places. The best arrangements from annealing with the learned potential PET-MAD-S were at most 0.01 eV lower in DFT. Its cell has 48 Ta and 48 N, and one adsorbate on one side, which is 0.65 per nm².", "structures": "A value beyond DFT is from single points on r²SCAN+rVV10's lattice and structures, and not at its own minimum. The structure with the adsorbate is the lowest found in which it stays whole, from poses that learned potentials proposed. Its O is bonded to 1 Ta of the surface.", "methods": {"RPA": "Exact exchange and the RPA's correlation on PBEsol's orbitals, with PAW, cutoffs of 570 eV for the orbitals and 200 eV for the response, and the DFT code's own corrections for that cutoff and for the mesh. It takes the whole slab, without spin, in a cell 22 Å high, with a shifted 2×2 mesh, and the free adsorbate in a box. The slab has Fermi–Dirac smearing of 0.1 eV.", "the functionals": "Plane-wave PAW DFT, with a dipole correction and Gaussian smearing of 0.2 eV, extrapolated to none. r²SCAN+rVV10 relaxed the slabs at a cutoff of 570 eV with a Γ-centred 3×3 mesh. rev-vdW-DF2, vdW-DF2 and RPBE each relaxed the lowest structure and its references again, with no search of its own (so a looser form may be lower in it) and with the slab scaled to its own lattice, at 510 eV (570 for vdW-DF2). The free adsorbate is in a box, at Γ with 0.01 eV of smearing. The DFT code's cutoffs are the middle of a smooth edge, and its single points have its search for lower electronic states. The slab's runs have no spin."}, "known_errors": {"beyond DFT": "This sort of face and adsorbate is unchecked against measurements. In tests of convergence alone, a finer mesh or a higher response cutoff moved the RPA by 0.01 eV (1%) on average.", "the functionals": "Against 5 measured energies of small molecules on RuO₂, IrO₂ and TiN, r²SCAN+rVV10 failed our check. It missed them by 0.47 eV on average (41% of their mean), mostly binding too strongly. The other methods' errors in the energies were 31% in rev-vdW-DF2, 17% in vdW-DF2 and 36% in RPBE. Against the RPA on its own structures, on Cu, Ru, Mo and TiN, r²SCAN+rVV10 bound molecules more strongly by 0.42 eV on average (44%, in 38 cases), and atoms and radicals by 0.45 eV (12%, in 17). rev-vdW-DF2 did so by 21% and 13%. In 70 random cases, two searches that were at least as thorough as this one differed by over 0.05 eV in five (by up to 1.2 eV, or about 50%), and in a sixth only one of them found a minimum with the molecule whole. So a lower structure is missed in a few per cent or more. In 25 cases, 1.3 to 2 times the area moved the energy by 0.02 eV on average (1%), and 0.19 at most. On ten metallic faces two more held layers moved CO's and O's energies by 0.06 eV on average (2%), and by 0.13 at most. "}, "notes": ["Real cubic TaN has vacancies. This perfect, thin slab distorts, which lifts one top N in four and lowers the energy by about 0.17 eV for each top Ta. That pattern is this cell's, not a measured one, and an adsorbate can change it.", "The energies here count from a higher, metastable form."], "adsorption_energy_eV": {"RPA": -1.02, "r²SCAN+rVV10": -1.24, "rev-vdW-DF2": -1.06, "vdW-DF2": -1.0, "RPBE": -0.46}, "agreement": "All the methods agree on the sign.", "structure": {"about": "In Å, from the slab's nearest atom, with z along the outward normal.", "cell_ang": [[12.409, 0.0, 0.0], [0.0, 12.409, 0.0], [0.0, 0.0, 22.0]], "adsorbate": ["C -1.57 -2.68 2.37", "O -1.60 -1.52 1.51", "H -1.67 -2.36 3.40", "H -2.43 -3.28 2.08", "H -0.65 -3.24 2.22", "H -0.85 -0.92 1.70"], "nearest_atoms_of_the_slab": ["N 0.00 0.00 0.00", "Ta -1.48 -1.52 -0.71", "N 0.03 -3.14 -0.46", "N -3.10 -3.14 -0.63", "N -3.16 -0.01 -0.64", "Ta 1.40 -1.45 -0.73", "Ta -1.44 -4.78 -0.77", "Ta -1.44 1.42 -0.76", "N -0.04 -6.24 -0.06", "Ta -4.79 -4.60 -0.77"]}, "run_times": ["the RPA on PBEsol's orbitals, in the DFT code, 2 runs (96 to 102 atoms): 456 to 462 s each on one H200.", "the RPA on PBEsol's orbitals, for the free adsorbate, in the DFT code (6 atoms): 19 s on one H100."]}